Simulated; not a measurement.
{"formula": "SrZrO3", "space_group": "Pnma", "property": "pair of antisites", "of": {"defect": "Sr and Zr on each other's sites", "charge": 0}, "method": {"name": "r²SCAN supercell, relaxed in a fixed cell", "program": "dft", "known_error": "It wasn't checked against measurement; in seven tests a larger cell changed it by up to 0.34 eV, and may change it by more where the two atoms aren't neighbours or leave their sites."}, "notes": ["Two nearby atoms of unlike elements, from among Sr and Zr, were exchanged in a supercell of 80 atoms that repeats every 11.6 Å, and all atoms were relaxed in the fixed cell.", "Only the neutral defect was calculated, though in a crystal with a gap a charged one may cost less.", "The remaining notes are on the crystal's structure and ground state.", "The gap in r²SCAN is typically 20 to 30% too narrow, by our tests."], "values": {"energy_to_exchange_two_nearby_atoms_eV": 3.9}, "structure": {"cell": {"a": 5.84, "b": 8.209, "c": 5.793}, "sites": [["Sr", "4c", 0.0306, 0.25, 0.4933], ["Zr", "4a", 0, 0, 0], ["O", "4c", 0.4812, 0.25, 0.5745], ["O", "8d", 0.2145, 0.5393, 0.7143]], "relaxed_in": "r²SCAN", "starting_structure": "a measured one from the Crystallography Open Database"}, "ground_state": {"method": "r²SCAN", "program": "dft", "energy_above_hull_meV_per_atom": 0, "magnetic_order": "none"}, "notes_on_the_results": {"notes": ["The cheapest pair is Sr–Zr (3.52 Å), whose exchange takes 3.90 eV.", "The mean distance to the atoms that were nearest to each site goes from 2.65 to 2.20 Å with Zr on Sr's site and from 2.10 to 2.37 Å with Sr on Zr's site. The distances that shorten by 0.4 Å or more, to under 3.6 Å, are 1 O–Zr from 2.55 to 2.06 Å, 1 O–Zr from 2.80 to 2.15 Å, 1 O–Zr from 2.80 to 2.28 Å, 1 O–O from 2.94 to 2.54 Å, 2 O–O from 3.46 to 2.81 Å, 1 O–O from 3.56 to 2.98 Å and 2 more, which may include new bonds. One O atom moves by 0.7 Å.", "The crystal's gap in r²SCAN is 4.28 eV, and the swap leaves no level deep in it, and no free electrons or holes. Its filled levels lie up to about 0.2 eV above the valence band.", "A learned potential (PET-OMat) gave DFT its first guesses, and found no other low minimum by pushing the atoms around this pair, leaving aside any in which it goes back. Also relaxed: Sr–Zr (3.59 Å), 0.01 eV higher; Sr–Zr (3.42 Å) from a pushed guess, 0.11 eV higher; Sr–Zr (3.72 Å), 0.11 eV higher; Sr–Zr (3.42 Å) from its first guess, 0.26 eV higher."]}, "run_times": {"this_property": ["The learned potential PET-OMat, relaxations of a supercell with an antisite pair (80 atoms, 4 defect positions): 74 s on 16 vCPUs (AMD EPYC).", "r²SCAN relaxation in a fixed cell, 7 runs (80 atoms, 8 k-points): from 84 s (4 steps) to 4.7 min (5 steps) on 16 vCPUs (AMD EPYC), summing to 15 min.", "r²SCAN single point, 16 runs (80 atoms): from 33 s (16 k-points) to 4.1 min (8 k-points, spin-polarised) on 16 vCPUs (AMD EPYC), summing to 27 min.", "r²SCAN single point, 2 runs (20 atoms): 11 s (32 k-points) and 18 s (64 k-points) on 4 vCPUs (AMD EPYC).", "Together these used 12 vCPU-hours.", "Its runs, timed or not, include those on the perfect crystal."]}}